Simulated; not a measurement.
{"formula": "Au2B2Se3S", "space_group": "C2", "property": "second-order optical susceptibility", "method": {"name": "r²SCAN perturbation theory to third order, for the electrons at low frequency with the ions held", "program": "The DFT code, with our own scripts for the figures over directions", "known_error": "In our tests on CdTe, ZnGeP₂, GaAs and ZnO, whose gaps in r²SCAN are under 1.5 eV, the largest entries were 1.2, 1.2, 1.35 and 3.2 times those measured with infrared light (ZnO's by Zu et al., arXiv:2304.14532), and a smaller entry was far rougher."}, "notes": ["The response has local fields but no excitons, and keeps r²SCAN's own gap, which is about 1.3 eV on its k-mesh, though a mesh can miss the band edges.", "d is half of χ⁽²⁾, in Voigt's notation with x along a, y along b and z normal to both. Symmetry, and Kleinman's at low frequency, gives the entries that aren't listed, and all change sign in the inverted crystal.", "A powder's d is Kurtz and Perry's root mean square over orientations, which ignores phase matching. The largest d is a size, without its sign.", "The values leave out spin–orbit coupling.", "The remaining notes are on the crystal's structure and ground state.", "The gap in r²SCAN is typically 20 to 30% too narrow, by our tests."], "caution": "Some of these results are doubtful; see the notes after them.", "structure": {"cell": {"a": 10.797, "b": 5.687, "c": 5.507, "beta": 120.98}, "sites": [["Au", "4c", 0.1133, 0, 0.7947], ["B", "4c", 0.1219, 0.5025, 0.3771], ["Se", "2a", 0, 0.69, 0], ["Se", "4c", 0.2313, 0.2325, 0.3024], ["S", "2b", 0, 0.3539, 0.5]], "relaxed_in": "r²SCAN", "starting_structure": "a guess, made by putting other elements into a structure that a learned potential had relaxed, and scaling its cell"}, "values": {"powder_d_pm_per_V": 43.0, "largest_d_with_pump_and_harmonic_polarised_alike_pm_per_V": 73.8, "light_polarised_for_that_d": "at θ = 79° from z and φ = 136° from x", "d_pm_per_V": {"d16": -50.2, "d22": -45.9, "d14": 15.1, "d23": 3.45}, "refractive_indices_for_light_polarised": {"at θ = 53° from z and φ = 0° from x": 3.074, "at θ = 37° from z and φ = 180° from x": 3.279, "along b": 3.303}, "miller_ratio_pm_per_V": 0.052}, "ground_state": {"method": "r²SCAN", "program": "dft", "energy_above_hull_meV_per_atom": 235, "magnetic_order": "none"}, "notes_on_the_results": {"notes": ["Miller's ratio is the powder's d over the cube of the mean linear susceptibility. The run bounds its own numerical error at 0.27 pm/V in an entry of d.", "A vibration at Γ is imaginary, at 24i cm⁻¹, so in r²SCAN the crystal would distort, unless zero-point motion or heat holds it. The values are for the structure as it stands.", "The remaining notes are on the crystal's structure and ground state.", "The crystal's relaxation moved far from the starting structure."]}, "run_times": {"this_property": ["r²SCAN DFPT Raman tensors and χ⁽²⁾ with their ground state (8 atoms, 4×4×4 k-mesh, 576-point k-mesh for the density and further k-points of its own for the field's response): 5.2 min on 16 vCPUs (AMD EPYC)."]}}